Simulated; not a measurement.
{"formula": "TiMnRuRh", "space_group": "F-43m", "property": "altermagnetism and spin splitting", "method": {"name": "r²SCAN", "program": "dft", "known_error": "Its classing of a given order agreed with a second analysis for all 137 antiferromagnets in our tests, so it is as sure as the calculated order and structure."}, "notes": ["In the calculated order, spins are opposed in half of the Mn–Mn pairs at 4.31 Å and in all at 6.10 Å. The real crystal's pattern can be another.", "The remaining notes are on the crystal's structure and ground state.", "r²SCAN can give a metal moments that are too large, or that the real one lacks, and can choose the wrong order."], "caution": "The crystal's structure or ground state is in some doubt; see the notes after the results.", "values": {"is_altermagnet": false, "largest_spin_moment_within_a_sphere_μB": 3.83}, "structure": {"cell": {"a": 6.099}, "sites": [["Ti", "4a", 0, 0, 0], ["Mn", "4b", 0.5, 0.5, 0.5], ["Ru", "4c", 0.25, 0.25, 0.25], ["Rh", "4d", 0.75, 0.75, 0.75]], "relaxed_in": "r²SCAN", "starting_structure": "a calculated one from the Alexandria database"}, "ground_state": {"method": "r²SCAN", "program": "dft", "energy_above_hull_meV_per_atom": 56, "magnetic_order": "antiferromagnetic"}, "notes_on_the_results": {"notes": ["It isn't an altermagnet, since a translation takes one spin's atoms to the other's, which makes the two spins' bands the same at every k-point. None of the orders that were searched is one.", "The remaining notes are on the crystal's structure and ground state.", "In its magnetic order, a distortion strains the crystal by up to 0.3% and shifts atoms by up to 0.02 Å, which is averaged out in the structure that is given."]}}